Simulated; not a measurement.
{"formula": "C20H18B2N2O12", "space_group": "P-1", "property": "spin–orbit splittings at the band edges", "method": {"name": "r²SCAN with spin–orbit coupling", "program": "dft", "known_error": "In our tests on 11 semiconductors with no atom heavier than tellurium, r²SCAN's split-off energies were typically 5% under the measured ones (in Carrier and Wei, arXiv:cond-mat/0403409), while its gaps are usually too narrow, and its spin splittings have had only one test against measurement (Sakano et al., arXiv:1205.3005)."}, "notes": ["The bands, and so the gap, were made self-consistent with spin–orbit coupling, with no atom moved.", "The crystal has an inversion, which with time reversal keeps every level twofold, so no band's spins are split.", "Coordinates of k are in the reciprocal axes of the conventional cell.", "The remaining notes are on the crystal's structure and ground state.", "In a crystal of molecules, the gap in r²SCAN+rVV10 was typically 35 to 45% narrower than by G₀W₀ in our tests."], "values": {"r²SCAN_gap_without_the_coupling_eV": 3.17, "r²SCAN_gap_with_the_coupling_eV": 3.17, "valence_top_at": "near k = (0.37, 0.5, 0.29)", "conduction_bottom_at": "zone-boundary point k = (0.5, 0.5, 0.5)", "valence_spin_splitting_meV": 0, "valence_spin_splitting_coefficient_α_eV_Å": 0, "conduction_spin_splitting_meV": 0, "conduction_spin_splitting_coefficient_α_eV_Å": 0}, "structure": {"cell": {"a": 6.246, "b": 8.883, "c": 9.462, "alpha": 82.11, "beta": 71.45, "gamma": 88.92}, "sites": [["C", "2i", 0.0066, 0.0622, 0.1293], ["C", "2i", 0.029, 0.381, 0.7186], ["C", "2i", 0.0355, 0.1048, 0.2718], ["C", "2i", 0.0353, 0.3005, 0.6018], ["C", "2i", 0.1635, 0.959, 0.0621], ["C", "2i", 0.1633, 0.8937, 0.9365], ["C", "2i", 0.2002, 0.3551, 0.7839], ["C", "2i", 0.3464, 0.7786, 0.8919], ["C", "2i", 0.369, 0.2525, 0.7324], ["C", "2i", 0.3655, 0.1773, 0.6153], ["H", "2i", 0.0888, 0.6883, 0.4564], ["H", "2i", 0.1995, 0.4156, 0.876], ["H", "2i", 0.1989, 0.1462, 0.4634], ["H", "2i", 0.244, 0.7757, 0.6986], ["H", "2i", 0.2935, 0.9258, 0.1119], ["H", "2i", 0.3138, 0.3678, 0.0816], ["H", "2i", 0.4285, 0.4115, 0.2792], ["H", "2i", 0.5012, 0.2319, 0.783], ["H", "2i", 0.4926, 0.0975, 0.5685], ["B", "2i", 0.1673, 0.5045, 0.2292], ["O", "2i", 0.1214, 0.8214, 0.6414], ["O", "2i", 0.1779, 0.4304, 0.1111], ["O", "2i", 0.202, 0.062, 0.3086], ["O", "2i", 0.3104, 0.4858, 0.312], ["O", "2i", 0.3792, 0.725, 0.7676], ["O", "2i", 0.4579, 0.7403, 0.9775], ["N", "2i", 0.1993, 0.2024, 0.5537]], "relaxed_in": "r²SCAN+rVV10", "starting_structure": "a measured one from the Crystallography Open Database"}, "ground_state": {"method": "r²SCAN+rVV10", "program": "dft", "energy_above_hull_meV_per_atom": 205, "magnetic_order": "none"}, "notes_on_the_results": {"notes": ["Without the coupling, neither edge is a threefold level that lies clear of the other bands, so no split-off energy is given."]}, "run_times": {"this_property": ["r²SCAN single point, 2 runs (54 atoms): 8 s (24 k-points) and 19 s (96 k-points) on 16 vCPUs (AMD EPYC).", "r²SCAN single point with band energies, 3 runs (54 atoms, 24 k-points): from 10 s (bands at 30 k-points) to 18 s (bands at 86 k-points) on 16 vCPUs (AMD EPYC), summing to 42 s.", "r²SCAN+SOC single point with band energies (54 atoms, 24 k-points, with a search for the band edges over many further k-points): 42 s on 16 vCPUs (AMD EPYC).", "Together these used 30 vCPU-minutes."]}}